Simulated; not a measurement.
{"title": "The residual resistivity of amorphous Ru24Mo36N40", "composition, at.%": {"Ru": 24.3, "Mo": 35.7, "N": 40.0}, "series": ["The residual resistivity of amorphous Ru–Mo–N with Ru:Mo about 2:3", "The residual resistivity of amorphous Ru–Mo–N with about 40 at.% N"], "method": "The Kubo–Greenwood formula, summed by our own script on the levels and velocities of plane-wave PAW DFT in VASP 6.6.1, in r²SCAN, PBEsol and LDA, all on structures that PBEsol relaxed at 520 eV on 2×2×2 k-points. Each method has one self-consistent run on each cell, on 8 other inequivalent k-points, at 400 eV, with a Gaussian smearing of 0.1 eV and the PBE PAW datasets N, Mo and Ru. The runs have no spin, and no moments were tried. A periodic cell conducts perfectly by itself, so each one's conductivity, as a mean over directions, was summed with an added scattering rate η of 0.1 to 0.5 eV (a Lorentzian's half width), and fitted to 1/(ρ + aη) + cη. The result is the cells' mean ρ, and the extrapolation is our own. The atoms are at rest, so it leaves out phonons, as well as grain boundaries, surfaces, spin–orbit coupling and localisation beyond the cell.", "structures found by": "Three glasses of 140 atoms in a cube were quenched on the learned potential PET-MAD-XS, which has no spin, with every mass set to 40 u. Each random packing was held at 4200 K for 4 ps, cooled to 1260 K at a fixed volume, in 20 ps, and then further at zero pressure. The learned potential PET-MAD relaxed its atoms, and PBEsol then relaxed those and its volume. That is a far faster quench than any real one, and a deposited film may be less dense, differently ordered, partly crystalline or of several phases.", "our tests": "We haven't tested the size of the glass's cell, or the speed of its quench.", "lab check": "This method missed its lab check on glasses. r²SCAN (or PBEsol, for one with moments) was off by a factor of 1.5 on average, where our limit for passing is 1.35, against the measured resistivities of 14 amorphous alloys of transition metals with Si, Al or N. It was too low for 12 of them, and sevenfold too low for the richest in Si. It also put two of Ti with Si in the wrong order, among three pairs that differ only in composition. All were of two elements, only one had N, and none had Cu, Ru, Rh, Ir, B, C, O or two transition metals.", "results": {"r²SCAN": {"the residual resistivity, in µΩ·cm": 203, "the same from each cell alone, µΩ·cm": [210, 209, 190], "the same from η of 0.2 to 0.6 eV, µΩ·cm": 199, "states at the Fermi level, per eV and atom": 0.52}, "PBEsol": {"the residual resistivity, in µΩ·cm": 191, "the same from each cell alone, µΩ·cm": [199, 194, 179], "the same from η of 0.2 to 0.6 eV, µΩ·cm": 187, "states at the Fermi level, per eV and atom": 0.56}, "LDA": {"the residual resistivity, in µΩ·cm": 190, "the same from each cell alone, µΩ·cm": [198, 193, 179], "the same from η of 0.2 to 0.6 eV, µΩ·cm": 186, "states at the Fermi level, per eV and atom": 0.56}}, "the methods' range, as % of their mean": 7, "each element's rough share of the states at the Fermi level within the atoms' spheres, in r²SCAN, %": {"Ru": 42, "Mo": 50, "N": 7}, "the relaxed cells, in PBEsol": {"density, g/cm³": 8.84, "shortest and typical distance from an atom of the first element to the nearest of the second, Å": {"Ru–Ru": [2.48, 2.61], "Ru–Mo": [2.39, 2.61], "Ru–N": [1.91, 2.01], "Mo–Mo": [2.52, 2.75], "Mo–N": [1.87, 1.99], "N–N": [2.39, 2.66]}}, "the first cell": {"vectors, Å": [[11.955, 0.0, 0.0], [0.0, 11.955, 0.0], [0.0, 0.0, 11.955]], "atoms, Å": [["N", 1.12, 5.04, 4.22], ["N", 0.67, 2.3, 0.31], ["N", 1.77, 1.37, 3.03], ["N", 8.48, 11.48, 3.51], ["N", 5.1, 5.09, 11.09], ["N", 10.78, 10.58, 4.59], ["N", 11.63, 7.23, 0.74], ["N", 8.36, 8.34, 2.2], ["N", 10.71, 11.88, 6.67], ["N", 2.04, 7.04, 5.78], ["N", 8.26, 10.28, 6.63], ["N", 2.36, 10.17, 7.92], ["N", 10.97, 7.36, 8.86], ["N", 11.2, 5.0, 7.33], ["N", 5.25, 0.04, 5.42], ["N", 10.41, 5.1, 2.18], ["N", 3.2, 0.86, 8.17], ["N", 5.69, 1.99, 11.15], ["N", 7.73, 11.45, 0.93], ["N", 7.47, 6.35, 3.75], ["N", 8.25, 1.34, 5.66], ["N", 0.49, 9.63, 11.7], ["N", 6.01, 10.85, 8.38], ["N", 9.6, 8.25, 5.9], ["N", 10.2, 1.83, 1.85], ["N", 5.58, 10.12, 2.05], ["N", 6.29, 1.18, 2.45], ["N", 10.75, 6.32, 4.87], ["N", 2.66, 0.42, 10.9], ["N", 0.68, 11.94, 8.98], ["N", 8.4, 3.42, 3.51], ["N", 6.93, 7.19, 6.19], ["N", 11.53, 8.45, 3.02], ["N", 9.26, 10.65, 9.4], ["N", 3.28, 2.96, 11.68], ["N", 10.21, 3.78, 11.88], ["N", 7.3, 3.5, 0.81], ["N", 7.37, 9.22, 11.26], ["N", 11.21, 2.35, 4.87], ["N", 3.31, 11.64, 1.59], ["N", 7.33, 7.66, 8.92], ["N", 2.95, 10.33, 4.75], ["N", 8.76, 4.95, 6.12], ["N", 6.83, 1.32, 8.41], ["N", 4.8, 7.78, 9.6], ["N", 4.62, 9.13, 6.73], ["N", 6.31, 3.61, 6.0], ["N", 0.54, 9.11, 6.4], ["N", 1.43, 0.4, 6.14], ["N", 4.89, 5.6, 7.83], ["N", 5.05, 6.16, 4.62], ["N", 8.36, 5.96, 11.19], ["N", 5.88, 7.36, 1.03], ["N", 5.25, 4.58, 2.44], ["N", 6.55, 9.48, 4.37], ["N", 7.57, 3.93, 9.14], ["Mo", 7.95, 11.54, 8.23], ["Mo", 8.59, 11.74, 11.01], ["Mo", 9.08, 7.06, 9.57], ["Mo", 6.14, 10.53, 0.14], ["Mo", 8.67, 6.61, 5.24], ["Mo", 1.0, 8.72, 1.54], ["Mo", 6.15, 9.3, 9.64], ["Mo", 9.44, 4.17, 7.75], ["Mo", 1.28, 6.01, 0.22], ["Mo", 3.14, 6.22, 4.32], ["Mo", 2.09, 11.23, 3.13], ["Mo", 8.55, 2.01, 9.35], ["Mo", 0.4, 5.88, 5.94], ["Mo", 6.56, 3.11, 2.69], ["Mo", 8.08, 3.23, 5.34], ["Mo", 11.83, 0.44, 4.92], ["Mo", 5.96, 0.32, 9.99], ["Mo", 11.69, 6.44, 3.1], ["Mo", 2.66, 1.41, 4.93], ["Mo", 1.2, 10.07, 9.72], ["Mo", 5.87, 6.44, 2.77], ["Mo", 4.14, 1.08, 0.13], ["Mo", 4.1, 11.13, 7.97], ["Mo", 0.82, 3.0, 3.91], ["Mo", 6.57, 3.73, 10.9], ["Mo", 11.31, 8.4, 5.05], ["Mo", 11.81, 7.87, 10.66], ["Mo", 10.14, 8.59, 1.3], ["Mo", 1.29, 1.55, 7.84], ["Mo", 10.22, 5.82, 0.19], ["Mo", 9.09, 3.48, 1.7], ["Mo", 7.47, 10.02, 2.59], ["Mo", 0.64, 1.03, 10.73], ["Mo", 9.15, 11.52, 5.44], ["Mo", 6.22, 3.07, 7.88], ["Mo", 11.65, 5.44, 9.3], ["Mo", 9.49, 0.03, 1.75], ["Mo", 3.83, 9.69, 1.28], ["Mo", 2.61, 8.88, 6.2], ["Mo", 4.14, 4.58, 9.32], ["Mo", 6.82, 0.59, 4.31], ["Mo", 1.46, 3.76, 11.0], ["Mo", 11.52, 10.56, 2.83], ["Mo", 5.59, 7.55, 7.67], ["Mo", 8.17, 8.44, 7.24], ["Mo", 6.21, 10.31, 6.25], ["Mo", 4.72, 7.02, 11.46], ["Mo", 4.85, 10.55, 3.98], ["Mo", 7.76, 7.47, 0.29], ["Mo", 3.99, 4.47, 0.89], ["Ru", 9.34, 9.21, 11.07], ["Ru", 0.07, 1.03, 1.97], ["Ru", 5.29, 8.06, 5.06], ["Ru", 3.13, 2.09, 9.75], ["Ru", 11.79, 3.84, 1.24], ["Ru", 4.37, 1.11, 2.78], ["Ru", 9.63, 1.59, 7.12], ["Ru", 7.0, 1.35, 0.57], ["Ru", 10.65, 0.11, 9.28], ["Ru", 9.19, 4.38, 10.26], ["Ru", 5.11, 2.16, 5.27], ["Ru", 2.98, 6.23, 7.4], ["Ru", 3.14, 7.05, 1.61], ["Ru", 2.3, 3.96, 5.77], ["Ru", 2.57, 8.38, 11.36], ["Ru", 10.16, 1.74, 11.5], ["Ru", 11.37, 2.83, 9.27], ["Ru", 1.91, 4.98, 2.4], ["Ru", 2.11, 6.32, 9.83], ["Ru", 1.7, 4.03, 8.42], ["Ru", 0.79, 7.72, 8.03], ["Ru", 3.83, 3.64, 3.56], ["Ru", 8.91, 6.43, 2.47], ["Ru", 10.61, 9.34, 8.85], ["Ru", 11.67, 3.19, 6.61], ["Ru", 3.69, 2.63, 7.38], ["Ru", 0.42, 10.93, 7.29], ["Ru", 11.05, 11.07, 0.03], ["Ru", 2.9, 8.69, 3.54], ["Ru", 2.27, 2.65, 1.51], ["Ru", 3.77, 10.71, 10.61], ["Ru", 1.77, 11.05, 0.32], ["Ru", 3.15, 8.57, 8.87], ["Ru", 4.69, 4.72, 6.0]]}, "run_times": ["melting and quenching, on the learned potential PET-MAD-XS, 3 runs (140 atoms): 1,642 to 1,690 s each on 4 vCPUs (AMD EPYC).", "relaxations with the learned potential PET-MAD, and not DFT, 3 runs (140 atoms): 29 to 88 s each on 4 vCPUs (AMD EPYC, Intel Xeon).", "PBEsol relaxation, in VASP, 7 runs (140 atoms): 288 to 3,322 s each on 32 vCPUs (AMD EPYC, Intel Xeon).", "r²SCAN single point with optical matrix elements, in VASP, 3 runs (140 atoms): 907 to 1,402 s each on 32 vCPUs (AMD EPYC).", "PBEsol single point with optical matrix elements, in VASP, 3 runs (140 atoms): 473 to 1,614 s each on 32 vCPUs (AMD EPYC, Intel Xeon).", "LDA single point with optical matrix elements, in VASP, 3 runs (140 atoms): 574 to 1,015 s each on 32 vCPUs (AMD EPYC)."]}